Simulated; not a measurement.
{"formula": "Co3ZnB2", "space_group": "C2/m", "property": "altermagnetism and spin splitting", "method": {"name": "r²SCAN", "program": "dft", "known_error": "Its classing of a given order agreed with a second analysis for all 137 antiferromagnets in our tests, so it is as sure as the calculated order and structure."}, "notes": ["The remaining notes are on the crystal's structure and ground state.", "r²SCAN puts the magnetic metals Cr, Fe and Co too low in energy beside many of their compounds, so one that has been made can seem unstable, most of all where that element is among its competing phases.", "r²SCAN can give a metal moments that are too large, or that the real one lacks, and can choose the wrong order."], "caution": "The crystal's structure or ground state is in some doubt; see the notes after the results.", "structure": {"cell": {"a": 9.671, "b": 2.696, "c": 8.526, "beta": 100.63}, "sites": [["Co", "4i", 0.0121, 0, 0.2119], ["Co", "4i", 0.1343, 0, 0.5009], ["Co", "4i", 0.287, 0, 0.246], ["Zn", "4i", 0.3638, 0, 0.9799], ["B", "4i", 0.3406, 0, 0.6829], ["B", "4i", 0.4847, 0, 0.386]], "relaxed_in": "r²SCAN", "starting_structure": "a calculated one, made by putting other elements into a structure from the Materials Project or the Crystallography Open Database and relaxing it with the learned potential PET-OMat"}, "values": {"is_altermagnet": false, "largest_spin_moment_within_a_sphere_μB": 1.1}, "ground_state": {"method": "r²SCAN", "program": "dft", "energy_above_hull_meV_per_atom": 43, "magnetic_order": "antiferromagnetic"}, "notes_on_the_results": {"notes": ["In the calculated order, spins are parallel out to 2.59 Å, and opposed in all of the Co2–Co2 pairs at 2.62 Å and in 1/3 of the Co1–Co3 pairs at 2.62 Å. An element's sites are numbered as they come in the structure. The real crystal's pattern can be another.", "It isn't an altermagnet, since a translation takes one spin's atoms to the other's, which makes the two spins' bands the same at every k-point. None of the orders that were searched is one.", "The remaining notes are on the crystal's structure and ground state.", "Against the structure on which the magnetic orders were first compared, the lowest one's relaxation strains the crystal by up to 2.9% and shifts atoms by up to 0.11 Å."]}}